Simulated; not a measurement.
{"formula": "HfRhSn", "space_group": "P-62c", "property": "plasma frequency and Fermi velocity", "method": {"name": "r²SCAN", "program": "The DFT code and BoltzTraP2 26.3.1", "known_error": "In our tests on 28 metals, its plasma frequencies missed the measured ones by 13% in the median and were mostly too high, most of all in the magnets Fe and FeSn, at 1.7 and 2.6 times the measured."}, "notes": ["BoltzTraP2 interpolated the bands from 147 irreducible k-points. The sums over the Fermi surface are at 300 K, without spin–orbit coupling. The plasma frequency is Drude's, unscreened. All electrons are taken to have one mean free path λ, which isn't calculated. Correlations that make electrons heavier are left out."], "values": {"plasma_frequency_eV": 1.95, "rms_fermi_velocity_1e5_m_per_s": 2.64, "resistivity_times_mean_free_path_1e-16_ohm_m2": 36.6, "lowest_plasma_frequency_eV": 1.09, "highest_plasma_frequency_eV": 3.01, "resistivity_times_mean_free_path_along_best_axis_1e-16_ohm_m2": 17.0, "resistivity_times_mean_free_path_along_worst_axis_1e-16_ohm_m2": 86.5}, "structure": {"cell": {"a": 7.329, "c": 7.216}, "sites": [["Hf", "6h", 0.018, 0.406, 0.25], ["Rh", "2b", 0, 0, 0.25], ["Rh", "4f", "1/3", "2/3", 0.5373], ["Sn", "6g", 0.7295, 0, 0]], "relaxed_in": "r²SCAN", "starting_structure": "a calculated one from the Materials Project"}, "ground_state": {"method": "r²SCAN", "program": "dft", "energy_above_hull_meV_per_atom": 0, "magnetic_order": "none"}, "notes_on_the_results": {"notes": ["The plasma frequency is 1.09 eV in the ab plane and 3.01 along c, with a root mean square of 1.95. On their own k-mesh, these sums have 0.39 states per eV and atom at the Fermi level.", "The resistivity times λ is 86.5 × 10⁻¹⁶ Ω m² in the ab plane and 17.0 along c, with a harmonic mean of 36.6."]}, "run_times": {"this_property": ["r²SCAN single point with band energies, 5 runs (18 atoms, 162 k-points): from 26 s (bands at 32 k-points) to 1.7 min (bands at 320 k-points) on 16 vCPUs (AMD EPYC), summing to 5.3 min.", "BoltzTraP2, band interpolation and Boltzmann transport, 3 runs (18 atoms, 7 bands): from 4 s (32 irreducible k-points) to 4 s (147 irreducible k-points) on 4 vCPUs (Intel Xeon), summing to 12 s.", "Together these used 86 vCPU-minutes."]}}